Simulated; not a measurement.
{"formula": "PtPb3Bi", "space_group": "P4_2/mnm", "property": "optical response and colour of a metal", "method": {"name": "r²SCAN+rVV10", "program": "dft", "known_error": "In our tests on 21 metals, its reflectance near 633 nm missed the measured one by 4 percentage points in the median, but by 19 to 28 in copper, TiN and AuAl₂, and in an earlier test by 38 in VN."}, "notes": ["The spectrum is that of independent particles, without local fields or spin–orbit coupling. The free electrons' damping isn't calculated, but taken as 0.1 eV. The transitions between bands are smeared by 0.1 eV, and their lifetimes, which would smooth peaks and dips, are left out.", "A reflectance is a flat surface's at normal incidence, and the colour is that of its mirror reflection in daylight. They and ε are means over polarisations. The film is free-standing and has that mean ε, and the sunlight is AM1.5G. The sphere is far smaller than the wavelength, and a value for a range is a mean over photon energy.", "The lowest plasmon is taken as the first energy at which ε₁ rises through zero with an ε₂ under 2, or under 5 if that zero is sharp. The strongest peak of energy loss can lie far higher. Over 8 eV ε₁ often grazes zero, so the plasmon can be many eV wide, and another zero could have counted. Its energy hasn't been tested against measurement."], "structure": {"cell": {"a": 11.44, "c": 4.132}, "sites": [["Pt", "4f", 0.0867, 0.0867, 0], ["Pb", "4f", 0.3971, 0.3971, 0], ["Pb", "8i", 0.0034, 0.3302, 0], ["Bi", "4g", 0.2949, 0.7051, 0]], "relaxed_in": "r²SCAN+rVV10", "starting_structure": "a calculated one from the Materials Project"}, "values": {"unscreened_plasma_energy_of_free_electrons_eV": 4.01, "least_unscreened_plasma_energy_over_polarisations_eV": 3.54, "polarisation_of_plasmon_and_onset": "along c", "lowest_plasmon_eV": 13.13, "interband_onset_eV": null, "reflectance_percent": {"450 nm": 62, "550 nm": 67, "633 nm": 66, "650 nm": 67}, "permittivity_at_633_nm": {"ε1": -11, "ε2": 26}, "interband_ε2": {"0.5 eV": 96, "0.75 eV": 89, "1 eV": 67, "1.25 eV": 48, "1.5 eV": 39, "2 eV": 26, "3 eV": 16, "5 eV": 6.2}, "plasmonic_quality_−ε1/ε2_at_633_nm": 0.42, "colour_CIELAB": {"L*": 85, "a*": -1, "b*": 3, "C*": 4}, "sunlight_absorbed_by_an_opaque_piece_percent": 31, "daylight_through_a_10_nm_film_percent": 17, "width_of_hyperbolic_range_eV": 0.0, "absorption_of_a_small_sphere_in_water_um2_per_um3": {"400 to 700 nm": 12, "700 to 1350 nm": 3.2}, "mean_interband_ε2_from_800_to_2500_nm": 66}, "ground_state": {"method": "r²SCAN+rVV10", "program": "dft", "energy_above_hull_meV_per_atom": 4, "magnetic_order": "none"}, "notes_on_the_results": {"notes": ["The free electrons' plasma energy is 4.01 eV (3.5 across c and 4.8 along c). The plasmon is given for light polarised along c, where the crystal conducts best. With the transitions between bands, the lowest plasmon lies at 13.13 eV, where that polarisation's ε₁ rises through zero and ε₂, with the free electrons' part, is 0.80.", "For light polarised along c, the ε₂ of the transitions between bands is already over 1 at 0.3 eV, the lowest energy that is looked at, so no onset is given. A clear window, in which it stays under 1 just above the plasmon, is looked for only where the plasmon lies under 5 eV.", "At 633 nm, depending on the polarisation, it reflects 68% across c and 63% along c, a contrast of 6 points by the unrounded values.", "The absorption of a small sphere of it in water has no strong, clear peak between 0.5 and 5 eV, but rises to 74 μm² per μm³ by 5 eV. The sphere's plasmon needs ε₁ near −3.5 and a small ε₂.", "From 0.56 eV to 0.71 eV, ε₁ is negative for one polarisation and positive for another. But to count as hyperbolic it has to be larger in size than ε₂ in both, and no such range is 0.05 eV wide. Within that stretch it comes nearest at 0.64 eV, where ε is 4.1 + 107i across c and −31 + 84i along c."]}, "run_times": {"this_property": ["r²SCAN+rVV10 single point with independent-particle optics (20 atoms, 108 k-points, 322 bands, k·p interpolation between the k-points): 82 s on 16 vCPUs (AMD EPYC)."]}}